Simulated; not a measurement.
{"formula": "HfVCo4", "space_group": "F-43m", "property": "relaxed structure and formation energy", "method": {"name": "r²SCAN", "program": "dft", "known_error": "On magnetic metals in our tests, it missed measured formation enthalpies by 0.08 eV per atom and volumes by 2% on average. Its competing phases and elements may have used any of our builds. Put on one zero, their energies agreed within 0.13 meV per atom in nine of ten, but about one magnetic run in fifty ended in another state."}, "notes": ["A learned potential took the relaxation's first steps, and DFT finished it. No distortion of lower symmetry was looked for, except any that an order of spins or orbitals brings, so the crystal may be unstable against one.", "The values with spin–orbit coupling rest on a further run, with no atom moved and the spins started along c. All the others leave it out.", "The hull is built from a list of measured and predicted phases of these elements, in the same method. Most of those were relaxed by a learned potential and then loosely by DFT, which in a few left the potential's cell as it was.", "In our tests the cohesive energies of 22 transition metals missed by 0.4 eV per atom on average, and a compound carries its elements' errors in proportion.", "The states at the Fermi level are averaged over about 0.1 eV.", "The formation energy is relative to hcp Hf, bcc V and ferromagnetic fcc Co (lower in r²SCAN than its usual form).", "Our list of phases has no other structure of this formula, so none was compared.", "r²SCAN puts the magnetic metals Cr, Fe and Co too low in energy beside many of their compounds, so one that has been made can seem unstable, most of all where that element is among its competing phases. In our tests, the formation energies of CoSb, Co₂P, Zr₂Co, HfCo₂, FeGe, FeSi and Cr₃Si lay about 0.1 to 0.2 eV per atom above measured ones, but those of Pt's alloys with Cr or Fe (CrPt₃, FePt, FePt₃ and Fe₃Pt) lay about as far below.", "r²SCAN can give a metal moments that are too large, or that the real one lacks, and can choose the wrong order."], "structure": {"cell": {"a": 6.757}, "sites": [["Hf", "4a", 0, 0, 0], ["V", "4c", 0.25, 0.25, 0.25], ["Co", "16e", 0.6245, 0.6245, 0.6245]], "relaxed_in": "r²SCAN", "before_relaxation": {"source": "a calculated one from the Alexandria database", "space_group": "F-43m", "cell": {"a": 6.723}, "sites": [["Hf", "4a", 0, 0, 0], ["V", "4c", 0.25, 0.25, 0.25], ["Co", "16e", 0.6248, 0.6248, 0.6248]]}}, "values": {"formation_energy_eV_per_atom": -0.133, "energy_above_hull_meV_per_atom": 79, "cohesive_energy_eV_per_atom": 5.12, "band_gap_eV": 0.0, "states_at_fermi_level_per_eV_per_atom": 0.85, "unenhanced_sommerfeld_coefficient_mJ_per_K2_per_mol_of_atoms": 2.0, "density_g_per_cm3": 10.01, "volume_Å3_per_atom": 12.86, "magnetic_order": "ferromagnetic", "kind_of_order_is_decided_in_this_method": true, "net_moment_μB_per_formula_unit": 7.15, "formation_energy_with_spin_orbit_eV_per_atom": -0.137, "band_gap_with_spin_orbit_eV": 0.0, "states_at_fermi_level_with_spin_orbit_per_eV_per_atom": 0.86, "dimensions_of_bonding": 3, "is_polar": false, "nearest_neighbours_Å": {"Co–Co": 2.38, "Hf–Co": 2.8, "V–Co": 2.8}, "neighbours": {"Hf": "12 Co at 2.80 Å and 4 V at 2.93 Å", "V": "12 Co at 2.80 Å and 4 Hf at 2.93 Å", "Co": "6 Co (3 at 2.38 and 3 at 2.40 Å), 3 V at 2.80 Å and 3 Hf at 2.80 Å [icosahedron]"}, "lowest_mixture_of_other_formulas": [{"formula": "Hf6Co23", "space_group": "Fm-3m", "share_of_atoms": 0.569, "formation_energy_eV_per_atom": -0.211, "structure_is_from": "the Materials Project"}, {"formula": "VCo", "space_group": "Pm-3m", "share_of_atoms": 0.333, "formation_energy_eV_per_atom": -0.155, "structure_is_from": "the Materials Project"}, {"formula": "HfCo", "space_group": "Pm-3m", "share_of_atoms": 0.098, "formation_energy_eV_per_atom": -0.412, "structure_is_from": "the Materials Project"}], "energy_above_that_mixture_meV_per_atom": 79}, "run_times": {"relaxation_and_ground_state": ["The learned potential PET-OMat, first guess at the structure, which DFT may not use (6 atoms): 7 s on 4 vCPUs (Intel Xeon).", "r²SCAN single point, 13 runs: from 9 s (6 atoms, 432 k-points, light settings) to 51 s (12 atoms, 216 k-points, spin-polarised, light settings) on 4 vCPUs (Intel Xeon), summing to 6.0 min.", "r²SCAN single point, 2 runs (12 atoms, 216 k-points, spin-polarised, light settings): 10 to 18 s each on 16 vCPUs (AMD EPYC).", "r²SCAN relaxation, 2 runs (6 atoms, 8×8×8 k-mesh, spin-polarised): 28 s (5 steps) and 31 s (7 steps) on 4 vCPUs (Intel Xeon).", "r²SCAN relaxation, 2 runs (spin-polarised): 17 s (12 atoms, 256 k-points, 5 steps) and 36 s (6 atoms, 8×8×8 k-mesh, 8 steps) on 16 vCPUs.", "r²SCAN single point with band energies (6 atoms, 11×11×11 k-mesh, bands at 108 k-points, spin-polarised): 27 s on 4 vCPUs (Intel Xeon).", "r²SCAN single point with density of states (6 atoms, 6×6×6 k-mesh, 12×12×12 k-mesh for the density of states, spin-polarised): 18 s on 4 vCPUs (Intel Xeon).", "r²SCAN+SOC single point with density of states (6 atoms, 6×6×6 k-mesh, 12×12×12 k-mesh for the density of states): 38 s on 16 vCPUs (Intel Xeon).", "Together these used 63 vCPU-minutes."]}}